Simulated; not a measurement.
{"formula": "Ca8InAl2", "space_group": "Immm", "property": "orbital make-up of the electronic states", "method": {"name": "r²SCAN, with Löwdin's projections of the states", "program": "our DFT code", "known_error": "In our tests on 61 crystals, our DFT code and VASP agreed within 0.05 eV on a centre and 1 point on a share nine times in ten, but another choice of orbitals often changes a share by 10 to 60% of itself, and typically moves a centre by 0.1 eV, or by 0.3 for an early metal's d and 0.7 for a metal's p."}, "notes": ["Our DFT code projects the states on free atoms' orbitals, made orthogonal by Löwdin's method, and our own script averages over energy, so counts and shares are approximate.", "A shell's centre is the mean energy of the middle 80% of its filled states, over all its element's atoms, and its marks are the means around their 10% and 90% points. Its count includes its share of the bonds, so a formally empty shell has one too.", "Energies are from the Fermi level, and states are counted down to −17 eV. A shell may have gaps between its marks, so its centre is a mean and needn't be a level. Weight in a distant band can pull a mark far out, and the centre too.", "Densities of states are of both spins, and are converged to about 5%, except beside narrow peaks and in dips. Those at the Fermi level are averaged over about 0.1 eV, so beside a steep edge they take in its tail.", "The rest of the states lies in shells that aren't named, such as most elements' outer s, or in no orbital, as between the atoms. Most metals' empty p shells aren't projected on, so their neighbours' counts and shares take in part of that weight.", "The empty d shell of Ca is projected on for the shares, and not for the counts.", "The d shell of Ca is wide enough to take in part of the neighbours' states, so its weight at the Fermi level can be too high.", "These states are calculated without spin–orbit coupling, which would split In 5p."], "caution": "The crystal's structure or ground state is in some doubt; see the notes after the results.", "structure": {"cell": {"a": 5.387, "b": 8.016, "c": 16.301}, "sites": [["Ca", "4g", 0, 0.2862, 0], ["Ca", "4i", 0, 0, 0.1652], ["Ca", "8l", 0, 0.2255, 0.3462], ["In", "2b", 0, 0.5, 0.5], ["Al", "4j", 0.5, 0, 0.314]], "relaxed_in": "r²SCAN", "starting_structure": "a calculated one from the Alexandria database"}, "values": {"filled_shells": {"In 5s": {"electrons_per_atom": 1.6, "centre_eV": -5.29, "lower_mark_eV": -5.9, "upper_mark_eV": -3.2}, "In 5p": {"electrons_per_atom": 4.0, "centre_eV": -1.23, "lower_mark_eV": -2.5, "upper_mark_eV": -0.5}, "Al 3p": {"electrons_per_atom": 3.9, "centre_eV": -1.19, "lower_mark_eV": -2.5, "upper_mark_eV": -0.5}}, "states_at_the_fermi_level_per_eV_per_atom": 0.38, "mean_states_per_eV_per_atom_in_ranges_from_the_fermi_level": {"−1.5 to 0 eV": 0.71, "−0.3 to 0 eV": 0.24, "0 to 0.3 eV": 0.52, "0 to 1.5 eV": 0.98}, "shares_at_the_fermi_level_percent": {"Ca 3d": 65, "Al 3p": 7, "In 5p": 5, "the rest": 22}, "states_at_the_fermi_level_per_eV_per_atom_of_its_element": {"Ca 3d": 0.34, "In 5s": 0.004, "In 5p": 0.21, "Al 3p": 0.15}}, "ground_state": {"method": "r²SCAN", "program": "our DFT code", "energy_above_hull_meV_per_atom": 49, "magnetic_order": "ferromagnetic", "kind_of_order_is_decided_in_this_method": false}, "notes_on_the_results": {"notes": ["Within 1.5 eV of the Fermi level the density of states, per eV and atom and averaged over about 0.1 eV, is highest (1.54) at +1.45 eV. Within 1.5 eV of the Fermi level it is lowest (0.18) at −0.25 eV.", "The remaining notes are on the crystal's structure and ground state.", "The magnetic order is undecided, since the lowest states are too close to rank with confidence. DFT often gives a metal weak moments that the real one lacks, so this one's may not be real."]}, "run_times": {"this_property": ["Our DFT code, r²SCAN single point with density of states, 4 runs (11 atoms, 13×13×13 k-mesh for the density of states, spin-polarised): from 2.0 min (7×7×7 k-mesh) to 3.7 min (11×11×11 k-mesh) on 16 vCPUs (AMD EPYC), summing to 11 min.", "Of these, the runs added for the analysis of the shells (methods run: r²SCAN) used 92 vCPU-minutes.", "Of these, the runs added for the analysis of the Fermi level (methods run: r²SCAN) used 87 vCPU-minutes.", "A calculation may also rest on runs that weren't added for it."]}}